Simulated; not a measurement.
{"formula": "LiTlZrBr6", "space_group": "P-31c", "property": "relaxed structure and formation energy", "method": {"name": "r²SCAN+rVV10", "program": "our DFT code"}, "notes": ["A learned potential took the relaxation's first steps, and DFT finished it. No distortion of lower symmetry was looked for, except any that an order of spins or orbitals brings, so the crystal may be unstable against one.", "The values with spin–orbit coupling rest on a further run, with no atom moved. All the others leave it out. In our tests on six compounds, our DFT code and VASP differed by 0.01 eV per atom on average in the coupling's effect on the formation energy.", "The hull is built from a list of measured and predicted phases of these elements, in the same method. Most of those were relaxed by a learned potential and then loosely by DFT, which in a few left the potential's cell as it was.", "In our tests the cohesive energies of 22 transition metals missed by 0.4 eV per atom on average, and a compound carries its elements' errors in proportion.", "Without spin–orbit coupling, which lowers free atoms of Tl, Pb, Bi and Po, the cohesive energy is too high.", "Our list of phases has no other structure of this formula, so none was compared.", "The gap of a halide in r²SCAN+rVV10 is typically 25 to 35% too narrow, by our tests."], "structure": {"cell": {"a": 6.957, "c": 13.778}, "sites": [["Li", "2c", "1/3", "2/3", 0.25], ["Tl", "2b", 0, 0, 0], ["Zr", "2d", "2/3", "1/3", 0.25], ["Br", "12i", 0.0083, 0.3797, 0.6385]], "relaxed_in": "r²SCAN+rVV10", "before_relaxation": {"source": "a calculated one from the Alexandria database", "space_group": "P-31c", "cell": {"a": 7.073, "c": 14.438}, "sites": [["Li", "2c", "1/3", "2/3", 0.25], ["Tl", "2b", 0, 0, 0], ["Zr", "2d", "2/3", "1/3", 0.25], ["Br", "12i", 0.0113, 0.3786, 0.6434]]}}, "values": {"formation_energy_eV_per_atom": -1.477, "energy_above_hull_meV_per_atom": 41, "cohesive_energy_eV_per_atom": 3.57, "band_gap_eV": 2.38, "gap_is_direct": false, "least_direct_gap_eV": 2.56, "density_g_per_cm3": 4.5, "volume_Å3_per_atom": 32.09, "magnetic_order": "none", "formation_energy_with_spin_orbit_eV_per_atom": -1.456, "band_gap_with_spin_orbit_eV": 2.33, "least_direct_gap_with_spin_orbit_eV": 2.5, "dimensions_of_bonding": 3, "is_polar": false, "nearest_neighbours_Å": {"Zr–Br": 2.64, "Li–Br": 2.71, "Tl–Br": 3.24}, "neighbours": {"Li": "6 Br at 2.71 Å [LiBr₆ octahedron, angles 81 to 98°]", "Tl": "6 Br at 3.24 Å [TlBr₆ octahedron]", "Zr": "6 Br at 2.64 Å [ZrBr₆ octahedron, angles 84 to 98°]", "Br": "1 Zr at 2.64 Å, 1 Li at 2.71 Å and 1 Tl at 3.24 Å"}, "lowest_mixture_of_other_formulas": [{"formula": "Li2ZrBr6", "space_group": "P-31c", "share_of_atoms": 0.5, "formation_energy_eV_per_atom": -1.675, "structure_is_by_analogy": true}, {"formula": "Tl2ZrBr6", "space_group": "P2_1/c", "share_of_atoms": 0.5, "formation_energy_eV_per_atom": -1.362, "structure_is_from": "Alexandria"}], "energy_above_that_mixture_meV_per_atom": 41}, "notes_on_the_results": {"notes": ["Through its 6 Br, Li shares edges with 3 Zr, and corners with 6 Tl. Through its 6 Br, Tl shares corners with 6 Li and 6 Zr. Through its 6 Br, Zr shares edges with 3 Li, and corners with 6 Tl.", "The formation energy is relative to bcc Li, hcp Tl, ω-Zr (lower in r²SCAN+rVV10 than its usual form) and solid Br₂.", "No moments survive from a start with parallel spins.", "The band gap is indirect, from Γ to M. The least direct gap lies at Γ."], "on_the_method": {"known_error": "On compounds with a large volume per atom in our tests, it missed measured formation enthalpies by 0.06 eV per atom and volumes by 1.7% on average. Its competing phases and elements may have used any of our builds. Put on one zero, their energies agreed within 0.13 meV per atom in nine of ten, but about one magnetic run in fifty ended in another state."}}, "run_times": {"relaxation_and_ground_state": ["The learned potential PET-MAD, first guess at the structure, which DFT may not use (18 atoms): 11 s on 4 vCPUs (AMD EPYC).", "Our DFT code, r²SCAN+rVV10 single point (18 atoms, 32 k-points, spin-polarised): 12 s on 16 vCPUs (Intel Xeon).", "Our DFT code, r²SCAN+rVV10 single point (18 atoms, 12 k-points): 13 s on 4 vCPUs (Intel Xeon).", "Our DFT code, r²SCAN+rVV10 relaxation, 3 runs (18 atoms): from 4 s (32 k-points, 2 steps) to 12 s (75 k-points, 2 steps) on 16 vCPUs, summing to 23 s.", "Our DFT code, r²SCAN+rVV10 single point with band energies, 2 runs (18 atoms, 32 k-points): 5 s (bands at 29 k-points) and 9 s (bands at 9 k-points) on 16 vCPUs.", "Our DFT code, r²SCAN+rVV10+SOC single point with band energies (18 atoms, 12 k-points, bands at 9 k-points): 15 s on 16 vCPUs (Intel Xeon).", "Together these used 19 vCPU-minutes."]}}